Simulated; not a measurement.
{"formula": "MgIrB4", "space_group": "Pbam", "property": "relaxed structure and formation energy", "method": {"name": "r²SCAN", "program": "dft", "known_error": "On alloys and other crystals with few anions or none in our tests, it missed measured formation enthalpies by 0.05 eV per atom and volumes by 1.5% on average. Its competing phases and elements may have used any of our builds. Put on one zero, their energies agreed within 0.13 meV per atom in nine of ten, but about one magnetic run in fifty ended in another state."}, "notes": ["A learned potential took the relaxation's first steps, and DFT finished it. No distortion of lower symmetry was looked for, except any that an order of spins or orbitals brings, so the crystal may be unstable against one.", "The values with spin–orbit coupling rest on a further run, with no atom moved. All the others leave it out.", "The hull is built from a list of measured and predicted phases of these elements, in the same method. Most of those were relaxed by a learned potential and then loosely by DFT, which in a few left the potential's cell as it was.", "In our tests the cohesive energies of 22 transition metals missed by 0.4 eV per atom on average, and a compound carries its elements' errors in proportion.", "The states at the Fermi level are averaged over about 0.1 eV.", "A label such as B1 counts that element's sites, in the structure's order.", "The formation energy is relative to hcp Mg, fcc Ir and α-rhombohedral B.", "Our list of phases has no other structure of this formula, so none was compared."], "values": {"formation_energy_eV_per_atom": -0.249, "energy_above_hull_meV_per_atom": 58, "cohesive_energy_eV_per_atom": 5.85, "band_gap_eV": 0.0, "states_at_fermi_level_per_eV_per_atom": 0.11, "unenhanced_sommerfeld_coefficient_mJ_per_K2_per_mol_of_atoms": 0.27, "density_g_per_cm3": 7.58, "volume_Å3_per_atom": 9.48, "magnetic_order": "none", "formation_energy_with_spin_orbit_eV_per_atom": -0.246, "band_gap_with_spin_orbit_eV": 0.0, "states_at_fermi_level_with_spin_orbit_per_eV_per_atom": 0.11, "dimensions_of_bonding": 3, "is_polar": false, "nearest_neighbours_Å": {"B–B": 1.68, "Ir–B": 2.18, "Mg–B": 2.55}, "neighbours": {"Mg": "14 B at 2.55 to 2.73 Å and 2 Ir at 2.85 and 2.87 Å", "Ir": "10 B at 2.18 to 2.39 Å, 1 Ir at 2.81 Å and 2 Mg at 2.85 and 2.87 Å", "B1": "3 B (1 at 1.71, 1 at 1.72 and 1 at 1.88 Å), 2 Ir at 2.27 Å and 4 Mg (2 at 2.60 and 2 at 2.73 Å)", "B2": "3 B (1 at 1.71, 1 at 1.72 and 1 at 1.75 Å), 4 Ir (2 at 2.38 and 2 at 2.39 Å) and 2 Mg at 2.55 Å", "B3": "3 B (1 at 1.68, 1 at 1.71 and 1 at 1.84 Å), 2 Ir at 2.28 Å and 4 Mg (2 at 2.64 and 2 at 2.69 Å)", "B4": "3 B (1 at 1.71, 1 at 1.84 and 1 at 1.88 Å), 2 Ir at 2.18 Å and 4 Mg (2 at 2.61 and 2 at 2.71 Å)"}, "shortest_distances_of_other_pairs_Å": {"Mg–Mg": 3.44}, "lowest_mixture_of_other_formulas": [{"formula": "MgB7", "space_group": "Imma", "share_of_atoms": 0.485, "formation_energy_eV_per_atom": -0.16, "structure_is_from": "the Materials Project"}, {"formula": "MgIr2B2", "space_group": "Fddd", "share_of_atoms": 0.379, "formation_energy_eV_per_atom": -0.491, "structure_is_by_analogy": true}, {"formula": "Mg2IrB6", "space_group": "Pbam", "share_of_atoms": 0.136, "formation_energy_eV_per_atom": -0.318, "structure_is_from": "OQMD"}], "energy_above_that_mixture_meV_per_atom": 58}, "structure": {"cell": {"a": 5.869, "b": 11.279, "c": 3.438}, "sites": [["Mg", "4g", 0.1285, 0.1505, 0], ["Ir", "4g", 0.1506, 0.4031, 0], ["B", "4h", 0.0202, 0.6943, 0.5], ["B", "4h", 0.1143, 0.5497, 0.5], ["B", "4h", 0.1335, 0.9729, 0.5], ["B", "4h", 0.1994, 0.8134, 0.5]], "relaxed_in": "r²SCAN", "before_relaxation": {"source": "a calculated one from the Alexandria database", "space_group": "Pbam", "cell": {"a": 5.884, "b": 11.322, "c": 3.463}, "sites": [["Mg", "4g", 0.1297, 0.1504, 0], ["Ir", "4g", 0.1514, 0.4031, 0], ["B", "4h", 0.0195, 0.6945, 0.5], ["B", "4h", 0.1142, 0.5498, 0.5], ["B", "4h", 0.1335, 0.9728, 0.5], ["B", "4h", 0.1988, 0.8133, 0.5]]}}, "notes_on_the_results": {"notes": ["No moments survive from a start with parallel spins."]}, "run_times": {"relaxation_and_ground_state": ["The learned potential PET-MAD, first guess at the structure, which DFT may not use (24 atoms): 13 s on 4 vCPUs (Intel Xeon).", "r²SCAN single point, 2 runs (24 atoms): 11 s (150 k-points, light settings) and 16 s (48 k-points, spin-polarised) on 4 vCPUs (AMD EPYC).", "r²SCAN single point, 2 runs (24 atoms): 10 s (150 k-points, spin-polarised, light settings) and 11 s (360 k-points) on 16 vCPUs (AMD EPYC).", "r²SCAN relaxation (24 atoms, 180 k-points, 7 steps): 19 s on 16 vCPUs (AMD EPYC).", "r²SCAN single point with band energies (24 atoms, 216 k-points, bands at 176 k-points): 12 s on 16 vCPUs (AMD EPYC).", "r²SCAN single point with density of states (24 atoms, 135 k-points, 1,080-point k-mesh for the density of states): 12 s on 16 vCPUs (AMD EPYC).", "r²SCAN+SOC single point with density of states (24 atoms, 135 k-points, 1,080-point k-mesh for the density of states): 53 s on 16 vCPUs (AMD EPYC).", "Together these used 34 vCPU-minutes."]}}